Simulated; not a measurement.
{"formula": "BiCrF6", "space_group": "R-3", "property": "band gap and magnetic moments under pressure", "method": {"name": "r²SCAN+U (U = 1 eV on Cr), from cells of slightly less and more volume with the shape and atoms relaxed, at 0 K", "program": "dft", "known_error": "In our tests of r²SCAN on nine mostly stiff crystals without moments, the gap's dE/d ln V was on average 1.0 eV from the measured one and its dE/dP 7 meV per GPa, though a soft crystal's error per GPa can be many times that, and those tests say nothing of a magnet's slopes."}, "notes": ["The slopes leave out spin–orbit coupling, which can change them.", "The remaining notes are on the crystal's structure and ground state.", "In our tests on five chlorides and bromides, the gap in r²SCAN with a U was up to 1.5 eV too narrow. We have tested no fluoride, whose gap may be several eV too narrow.", "With spin–orbit coupling a gap in r²SCAN+U is usually too narrow, so it needn't be nearer the real one than the gap without.", "r²SCAN+U can choose the wrong magnetic order, or give one to a crystal that really has none."], "caution": "Some of these results are doubtful; see the notes after them.", "values": {"gap_slope_with_pressure_meV_per_GPa": -15.1, "gap_slope_with_log_volume_eV": 0.26, "least_direct_gap_slope_with_log_volume_eV": -0.46, "log_moment_slope_with_log_volume": 0.0, "hydrostatic_bulk_modulus_GPa": 17.3}, "structure": {"cell": {"a": 5.264, "c": 14.64}, "sites": [["Bi", "3a", 0, 0, 0], ["Cr", "3b", 0, 0, 0.5], ["F", "18f", 0.0037, 0.2966, 0.5764]], "relaxed_in": "r²SCAN+U (U = 1 eV on Cr)", "starting_structure": "a calculated one from the Alexandria database"}, "ground_state": {"method": "r²SCAN+U", "program": "dft", "energy_above_hull_meV_per_atom": 43, "band_gap_eV": 3.4, "band_gap_with_spin_orbit_eV": 3.05, "magnetic_order": "ferromagnetic", "kind_of_order_is_decided_in_this_method": false}, "notes_on_the_results": {"notes": ["With 2% less and more volume (steps of 0.02 in ln V), and the shape and atoms relaxed, in the same magnetic order, the pressure changes by +0.39 and −0.30 GPa, which is a bulk modulus of 17.3 GPa. Each 1% of volume changes a by 0.54% and c by −0.08%.", "The r²SCAN+U gap changes by −5 meV when squeezed and by +6 meV when stretched, so dE/d ln V is 0.26 eV and dE/dP is −15.1 meV per GPa.", "The least direct gap changes by +10 meV when squeezed and by −9 meV when stretched, so its dE/d ln V is −0.46 eV and its dE/dP is 26.5 meV per GPa.", "The integral of the spin density's size, which is 0.39 μB per atom, changes by −0.01% when squeezed and by +0.01% when stretched, so d ln m/d ln V is 0.00. The net moment doesn't change.", "A slope of under 1 eV in the volume is within the method's error, so even its sign is unsure.", "The remaining notes are on the crystal's structure and ground state.", "The magnetic order is undecided, since the lowest states are too close to rank with confidence.", "The gap depends on the order: in r²SCAN+U and on the same k-points, another state, with opposed spins and no net moment, has a gap that is 0.11 eV wider."]}, "run_times": {"this_property": ["r²SCAN+U relaxation in a fixed cell, 5 runs (8 atoms, 7×7×7 k-mesh, spin-polarised): from 8 s (1 step) to 14 s (4 steps) on 16 vCPUs (AMD EPYC), summing to 55 s.", "r²SCAN+U single point with band energies, 3 runs (8 atoms, 7×7×7 k-mesh, bands at 53 k-points, spin-polarised): 7 to 9 s each on 16 vCPUs (AMD EPYC), summing to 25 s.", "Together these used 21 vCPU-minutes."]}}